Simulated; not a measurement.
{"molecule": "Re(OH)3", "what": "The cross section and rate for the ionisation of trihydroxorhenium by electrons, with its polarisability, in the gas", "formula": "H3O3Re", "ligands": {"OH": "hydroxo"}, "about": "Each species is calculated as one molecule in vacuum, in its lowest form found. Molecules are chosen to fill series, and some have never been made.", "series": ["The ions of M(OH)3, in the gas", "The ions of ReX3, in the gas", "The ions of Re(OH)ₙ, in the gas"], "method": {"structure": "The lowest form found of the neutral, a triplet, from starts that the learned potential OrbMol-v2 proposed. It was relaxed in ωB97X-D3(BJ), in PySCF.", "cross_section": "The binary-encounter-Bethe (BEB) model of Kim and Rudd (Phys. Rev. A 50, 3954), a formula with no fitted constant, on the binding and kinetic energies of Hartree–Fock orbitals from PySCF 2.15.1. Those are in def2-TZVP. The level with the largest share (99%) of the orbital that ωB97X-D3(BJ)'s ion lacks is moved to ωB97M-V's vertical ionisation energy, as is any that lies above that, and the others keep Hartree–Fock's energies, which are often too deep. The rates depend strongly on those levels, so they're rougher than the peak. It's the total over all the ions that a collision gives, but leaves out excitation followed by autoionisation. Orbitals of like energies are listed together. Atoms beyond Ne have that basis uncontracted, and SBKJC core potentials, after Huo and Kim (Chem. Phys. Lett. 319, 576). Ionisation from those cores is left out.", "on_G₀W₀'s_levels": "The same sum, on ωB97X-D3(BJ)'s orbitals in that basis, with their binding energies from PySCF's G₀W₀ (density-fitted, by analytic continuation), and with no level moved. Each estimates a band of the photoelectron spectrum, without spin–orbit coupling, though beyond about 20 eV a real band often breaks up into satellites. Levels that DFT puts deeper than 40 eV only keep DFT's energies, and are marked so. A level's make-up is Löwdin's, in the free atoms' orbitals. Each spin has levels of its own, which only roughly stand for the ion's multiplets.", "dipole_and_polarisability": "ωB97M-V without its VV10 term, in PySCF, with all electrons in x2c-TZVPPall and diffuse functions. The polarisability is the electronic part alone, from the dipole in small static fields."}, "checks_against_measurements": ["On 1 measured peak cross section of a transition metal's compound, BEB on Hartree–Fock's levels is off by 0.30 Å² (2.0%), but that is too few to judge. BEB on G₀W₀'s levels is off by 9.7%.", "The rates, and the cross sections away from the peak, aren't checked.", "On 23 measured first photoelectron bands of transition metals' compounds (mostly closed shells), G₀W₀ is off by a mean of 0.25 eV (2.6%) and at most 0.7 eV, which passes the limit of 5% that was set beforehand. Their deeper levels aren't checked.", "On 16 measured polarisabilities (of hydrides, halides, three metallocenes and OsO4), ωB97M-V is off by a mean of 0.31 Å³ (3.6%), which passes the limit of 6% that was set beforehand, as do its trends. It had no case like this one, so this counts as unchecked."], "vertical_ionisation_energy_eV": {"ωB97M-V": 7.83, "PBE0-D3(BJ)": 7.62, "r²SCAN-D4": 7.59, "B2GP-PLYP-D3(BJ)": 7.74, "CCSD(T)": 7.77}, "Hartree–Fock_orbitals_[binding_eV,kinetic_eV,electrons]": [[8.1, 36.5, 1, "moved to the ionisation energy"], [9.5, 38.9, 1], [10.8, 60.2, 2], [13.6, 60.2, 1], [14.0, 60.0, 2], [14.2, 59.5, 3], [15.5, 57.2, 3], [16.0, 56.6, 3], [18.8, 53.9, 3], [19.3, 51.4, 3], [36.1, 74.5, 6], [55.9, 53.9, 1], [58.0, 53.4, 2], [61.0, 52.9, 3], [100.5, 40.0, 1], [103.1, 39.4, 1], [559.9, 794.5, 6]], "BEB_cross_section_Å²": {"8 eV": 0.0177, "10 eV": 0.27, "12 eV": 0.702, "15 eV": 1.47, "20 eV": 3.33, "30 eV": 6.4, "50 eV": 9.12, "70 eV": 9.98, "100 eV": 10.1, "200 eV": 8.54, "500 eV": 5.29, "1000 eV": 3.28}, "its_peak": {"eV": 88, "Å²": 10.1}, "BEB_rate_coefficient_for_Maxwellian_electrons_m³_per_s": {"kT = 2 eV": {"value": 3.7e-16, "with_the_methods'_highest_and_lowest_ionisation_energies": [3.7e-16, 4.1e-16]}, "kT = 3 eV": {"value": 2.4e-15, "with_the_methods'_highest_and_lowest_ionisation_energies": [2.4e-15, 2.5e-15]}, "kT = 5 eV": {"value": 1.3e-14, "with_the_methods'_highest_and_lowest_ionisation_energies": [1.3e-14, 1.4e-14]}, "kT = 10 eV": {"value": 6.6e-14, "with_the_methods'_highest_and_lowest_ionisation_energies": [6.6e-14, 6.7e-14]}}, "on_G₀W₀'s_levels": {"G₀W₀_levels_[binding_eV,kinetic_eV,electrons,make-up]": [[7.2, 34.9, 1, "65% Re 5d, 32% Re 6s"], [8.3, 37.0, 1, "66% Re 5d, 30% Re 6s"], [8.4, 58.7, 2, "81% Re 5d"], [12.2, 62.8, 2, "99% O 2p"], [12.6, 60.9, 4, "96% O 2p"], [13.6, 59.7, 1, "84% O 2p"], [13.9, 57.1, 3, "78% O 2p"], [14.3, 56.4, 2, "72% O 2p, 23% Re 5d"], [17.2, 55.6, 3, "69% O 2p"], [17.7, 53.2, 3, "69% O 2p"], [31.0, 75.2, 6, "75% O 2s"], [51.1, 54.1, 1, "100% Re 5p", "DFT's"], [53.1, 53.4, 3, "98% Re 5p", "DFT's"], [54.3, 53.1, 2, "97% Re 5p", "DFT's"], [91.3, 40.4, 2, "98% Re 5s", "DFT's"], [523.7, 793.9, 6, "100% O 1s", "DFT's"]], "BEB_cross_section_Å²": {"8 eV": 0.1, "10 eV": 0.744, "12 eV": 1.43, "15 eV": 2.79, "20 eV": 5.28, "30 eV": 8.73, "50 eV": 11.7, "70 eV": 12.4, "100 eV": 12.3, "200 eV": 10.2, "500 eV": 6.22, "1000 eV": 3.83}, "its_peak": {"eV": 80, "Å²": 12.5}, "BEB_rate_coefficient_for_Maxwellian_electrons_m³_per_s": {"kT = 2 eV": 8.1e-16, "kT = 3 eV": 4.5e-15, "kT = 5 eV": 2.2e-14, "kT = 10 eV": 9.5e-14}, "agreement": "Its first level, at 7.25 eV, is 7% below ωB97M-V's vertical ionisation energy without its spin–orbit shift. Its peak is 23% above that on Hartree–Fock's levels, and its rate at kT = 3 eV is 90% above theirs."}, "in_ωB97M-V": {"dipole_moment_D": 1.14, "mean_polarisability_Å³": 8.62}, "atoms_in_ωB97X-D3(BJ)_Å": "Re 0.000 0.000 0.000; O -1.355 1.239 0.296; H -1.137 1.955 0.907; O 0.137 -1.491 1.103; H -0.404 -2.249 0.846; O 1.211 0.262 -1.388; H 0.935 -0.074 -2.251", "run_times": ["ωB97X-D3(BJ) relaxations of a neutral species, with its vibrations, and its single points in four functionals and with spin–orbit coupling, and its ions at that structure, its Hartree–Fock orbitals and its dipole in small fields, in PySCF (7 atoms): 1,912 s on 4 vCPUs (AMD EPYC).", "ωB97X-D3(BJ) single points of a neutral and its cation, with the neutral's Hartree–Fock orbitals and G0W0 levels, in PySCF (7 atoms): 46 s on 4 vCPUs (AMD EPYC)."]}